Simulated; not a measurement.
{"formula": "Ca3Cu2Zn3", "space_group": "Cmcm", "property": "optical response and colour of a metal", "method": {"name": "r²SCAN", "program": "dft", "known_error": "In our tests on 21 metals, its reflectance near 633 nm missed the measured one by 4 percentage points in the median, but by 19 to 28 in copper, TiN and AuAl₂, and in an earlier test by 38 in VN."}, "notes": ["The spectrum is that of independent particles, without local fields or spin–orbit coupling. The free electrons' damping isn't calculated, but taken as 0.1 eV. The transitions between bands are smeared by 0.1 eV, and their lifetimes, which would smooth peaks and dips, are left out.", "A reflectance is a flat surface's at normal incidence, and the colour is that of its mirror reflection in daylight. They and ε are means over polarisations. The film is free-standing and has that mean ε, and the sunlight is AM1.5G. The sphere is far smaller than the wavelength, and a value for a range is a mean over photon energy.", "r²SCAN puts the filled d bands of Cu too high, so any transitions from them begin too low, in a true metal by some tenths of an eV.", "The lowest plasmon is taken as the first energy at which ε₁ rises through zero with an ε₂ under 2, or under 5 if that zero is sharp. The strongest peak of energy loss can lie far higher. Over 8 eV ε₁ often grazes zero, so the plasmon can be many eV wide, and another zero could have counted. Its energy hasn't been tested against measurement."], "values": {"unscreened_plasma_energy_of_free_electrons_eV": 3.76, "least_unscreened_plasma_energy_over_polarisations_eV": 2.48, "polarisation_of_plasmon_and_onset": "along a", "lowest_plasmon_eV": 11.3, "interband_onset_eV": null, "reflectance_percent": {"450 nm": 64, "550 nm": 70, "633 nm": 70, "650 nm": 70}, "permittivity_at_633_nm": {"ε1": -12, "ε2": 13}, "interband_ε2": {"0.5 eV": 96, "0.75 eV": 57, "1 eV": 41, "1.25 eV": 26, "1.5 eV": 19, "2 eV": 13, "3 eV": 5.2, "5 eV": 3.2}, "plasmonic_quality_−ε1/ε2_at_633_nm": 0.9, "colour_CIELAB": {"L*": 87, "a*": -2, "b*": 4, "C*": 5}, "sunlight_absorbed_by_an_opaque_piece_percent": 27, "daylight_through_a_10_nm_film_percent": 34, "width_of_hyperbolic_range_eV": 0.0, "absorption_of_a_small_sphere_in_water_um2_per_um3": {"400 to 700 nm": 28, "700 to 1350 nm": 4.0}, "mean_interband_ε2_from_800_to_2500_nm": 44}, "structure": {"cell": {"a": 4.422, "b": 10.321, "c": 14.747}, "sites": [["Ca", "4c", 0, 0.1149, 0.25], ["Ca", "8f", 0, 0.4091, 0.1064], ["Cu", "8f", 0, 0.2938, 0.5965], ["Zn", "4c", 0, 0.8124, 0.25], ["Zn", "8f", 0, 0.124, 0.0373]], "relaxed_in": "r²SCAN", "starting_structure": "a calculated one from the Alexandria database"}, "ground_state": {"method": "r²SCAN", "program": "dft", "energy_above_hull_meV_per_atom": 10, "magnetic_order": "none"}, "notes_on_the_results": {"notes": ["The free electrons' plasma energy is 3.76 eV (4.4 along a, 2.5 along b and 4.1 along c). The plasmon is given for light polarised along a, where the crystal conducts best. That polarisation's ε₁ first rises through zero at 4.47 eV, but with an ε₂ of 3.1 that is too damped to count as a plasmon. With such a loss a zero counts only if its width is under a fifth of its energy, and this one's width is 3.47 eV. The lowest zero that is sharp, or has little loss, is the plasmon at 11.30 eV.", "For light polarised along a, the ε₂ of the transitions between bands is already over 1 at 0.3 eV, the lowest energy that is looked at, so no onset is given. A clear window, in which it stays under 1 just above the plasmon, is looked for only where the plasmon lies under 5 eV.", "At 633 nm, by axis, ε is −15 + 10i along a, −8.8 + 17i along b and −12 + 12i along c. Depending on the polarisation, it reflects 76% along a, 63% along b and 71% along c, a contrast of 13 points.", "Between 0.5 and 5 eV, a small sphere of it in water absorbs with its most prominent peak at 3.79 eV, where its cross-section for each volume is 108 μm² per μm³ and ε is −2.8 + 3.1i for the polarisation that absorbs most. The sphere's plasmon needs ε₁ near −3.5 and a small ε₂.", "From 4.48 eV to 4.80 eV, ε₁ is negative for one polarisation and positive for another. But to count as hyperbolic it has to be larger in size than ε₂ in both, and no such range is 0.05 eV wide. Within that stretch it comes nearest at 4.68 eV, where ε is 0.18 + 3.7i along a, −2.5 + 3.4i along b and −1.4 + 3.2i along c."]}, "run_times": {"this_property": ["r²SCAN single point with independent-particle optics (16 atoms, 225 k-points, 232 bands, k·p interpolation between the k-points): 92 s on 16 vCPUs (AMD EPYC)."]}}